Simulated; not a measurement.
{"formula": "Cu2Co3O8", "space_group": "P-1", "property": "orbital make-up of the electronic states", "method": {"name": "r²SCAN+U (U = 3 eV on Cu and 2.3 eV on Co), with Löwdin's projections of the states", "program": "our DFT code", "known_error": "In our tests on eleven compounds of Cr to Ni, VASP's U, which acts on other orbitals than our DFT code's, gave the d states 1 to 9 points more of the valence edge, in one made the lowest empty state another band's, and moved the d states' centre up by up to 0.4 eV and the anion's p down by up to 0.6 in the five where those were compared, while another choice of orbitals often changes a share by 10 to 60% of itself."}, "notes": ["Our DFT code projects the states on free atoms' orbitals, made orthogonal by Löwdin's method, and our own script averages over energy, so counts and shares are approximate.", "A shell's centre is the mean energy of the middle 80% of its filled states, over all its element's atoms, and its marks are the means around their 10% and 90% points. Its count includes its share of the bonds, so a formally empty shell has one too.", "What a shell has below the lowest energy that is counted, as in the 2s bands of N, O and F, is left out, so its count can be short.", "Energies are from the valence-band top, and states are counted down to −12 eV. A shell may have gaps between its marks, so its centre is a mean and needn't be a level. Weight in a distant band can pull a mark far out, and the centre too.", "The U lowers the filled states of the shell that it acts on and raises the empty ones, so these figures depend on its size.", "The shares of the highest filled and the lowest empty state are means over any states that are degenerate with them. Those within 0.3 eV can differ, since a flatter band nearby can outweigh that state.", "The rest of the states lies in shells that aren't named, such as most elements' outer s, or in no orbital, as between the atoms. Most metals' empty p shells aren't projected on, so their neighbours' counts and shares take in part of that weight.", "The remaining notes are on the crystal's structure and ground state.", "In our tests on ten oxides and oxychlorides of divalent Cu, the gap in r²SCAN with a U missed measured ones by 0.4 eV on average, and was from 1.0 too narrow to 0.4 too wide.", "r²SCAN+U can choose the wrong magnetic order, or give one to a crystal that really has none.", "Where Cu is beyond divalent, the gap and the moments can be false: r²SCAN with a U gave both to LaCuO₃, whose films are paramagnetic metals (Wang et al., arXiv:2504.07369, 2025).", "With a U, an order of the d orbitals can distort a crystal far more than it really does."], "caution": "The crystal's structure or ground state is in some doubt; see the notes after the results.", "values": {"filled_shells": {"Cu 3d": {"electrons_per_atom": 9.0, "centre_eV": -4.68, "lower_mark_eV": -6.7, "upper_mark_eV": -2.3}, "Co 3d": {"electrons_per_atom": 7.1, "centre_eV": -2.66, "lower_mark_eV": -5.8, "upper_mark_eV": -0.7}, "O 2p": {"electrons_per_atom": 4.9, "centre_eV": -3.65, "lower_mark_eV": -6.6, "upper_mark_eV": -0.9}}, "shares_within_0.3_eV_of_the_valence_band_top_percent": {"O 2p": 50, "Co 3d": 42, "Cu 3d": 6, "the rest": 2}, "shares_within_0.3_eV_of_the_conduction_band_bottom_percent": {"O 2p": 56, "Co 3d": 26, "Cu 3d": 14, "the rest": 4}, "shares_of_the_highest_filled_state_percent": {"O 2p": 52, "Co 3d": 39, "Cu 3d": 7, "the rest": 2}, "shares_of_the_lowest_empty_state_percent": {"O 2p": 71, "Co 3d": 23, "Cu 3d": 3, "the rest": 3}}, "structure": {"cell": {"a": 4.845, "b": 5.215, "c": 5.531, "alpha": 107.65, "beta": 90.24, "gamma": 116.57}, "sites": [["Cu", "2i", 0.2174, 0.4427, 0.627], ["Co", "1a", 0, 0, 0], ["Co", "2i", 0.4745, 0.9677, 0.2455], ["O", "2i", 0.0508, 0.7611, 0.1638], ["O", "2i", 0.0832, 0.7761, 0.6941], ["O", "2i", 0.4463, 0.2243, 0.0743], ["O", "2i", 0.4825, 0.2495, 0.5532]], "relaxed_in": "r²SCAN+U (U = 3 eV on Cu and 2.3 eV on Co)", "starting_structure": "a calculated one from the Alexandria database"}, "ground_state": {"method": "r²SCAN+U", "program": "our DFT code", "energy_above_hull_meV_per_atom": 116, "magnetic_order": "antiferromagnetic"}, "notes_on_the_results": {"notes": ["The remaining notes are on the crystal's structure and ground state.", "The crystal's relaxation began in space group C2/m with 13 atoms in the primitive cell, and didn't keep that symmetry.", "Against the structure on which the magnetic orders were first compared, the lowest one's relaxation strains the crystal by up to 15.3% and shifts atoms by up to 0.52 Å.", "The electrons with a U may settle in several states, and this is the lowest that a search found in this cell."]}, "run_times": {"this_property": ["Our DFT code, r²SCAN+U single point with density of states (26 atoms, 147 k-points, 936-point k-mesh for the density of states, spin-polarised): 3.5 min on 16 vCPUs (AMD EPYC)."]}}